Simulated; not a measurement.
{"formula": "TaW4Cr", "space_group": "P4/mmm", "property": "relaxed structure and formation energy", "method": {"name": "r²SCAN", "program": "dft", "known_error": "On alloys and other crystals with few anions or none in our tests, it missed measured formation enthalpies by 0.05 eV per atom and volumes by 1.5% on average. Its competing phases and elements may have used any of our builds. Put on one zero, their energies agreed within 0.13 meV per atom in nine of ten, but about one magnetic run in fifty ended in another state."}, "notes": ["A learned potential took the relaxation's first steps, and DFT finished it. No distortion of lower symmetry was looked for, except any that an order of spins or orbitals brings, so the crystal may be unstable against one.", "The values with spin–orbit coupling rest on a further run, with no atom moved. All the others leave it out.", "The hull is built from a list of measured and predicted phases of these elements, in the same method. Most of those were relaxed by a learned potential and then loosely by DFT, which in a few left the potential's cell as it was.", "In our tests the cohesive energies of 22 transition metals missed by 0.4 eV per atom on average, and a compound carries its elements' errors in proportion.", "The states at the Fermi level are averaged over about 0.1 eV.", "A label such as W1 counts that element's sites, in the structure's order.", "The formation energy is relative to bcc Ta, bcc W and antiferromagnetic bcc Cr.", "Our list of phases has no other structure of this formula, so none was compared.", "r²SCAN puts the magnetic metals Cr, Fe and Co too low in energy beside many of their compounds, so one that has been made can seem unstable, most of all where that element is among its competing phases. In our tests, the formation energies of CoSb, Co₂P, Zr₂Co, HfCo₂, FeGe, FeSi and Cr₃Si lay about 0.1 to 0.2 eV per atom above measured ones, but those of Pt's alloys with Cr or Fe (CrPt₃, FePt, FePt₃ and Fe₃Pt) lay about as far below."], "values": {"formation_energy_eV_per_atom": 0.03, "energy_above_hull_meV_per_atom": 100, "cohesive_energy_eV_per_atom": 7.19, "band_gap_eV": 0.0, "states_at_fermi_level_per_eV_per_atom": 0.42, "unenhanced_sommerfeld_coefficient_mJ_per_K2_per_mol_of_atoms": 0.99, "density_g_per_cm3": 17.29, "volume_Å3_per_atom": 15.5, "magnetic_order": "none", "list_of_orders": [{"order": "spins opposed in all of the Cr–Cr pairs at 9.47 Å (0.4 μB on Cr)", "energy_meV_per_magnetic_atom": -3.6}, {"order": "no moments", "energy_meV_per_magnetic_atom": 0}], "formation_energy_with_spin_orbit_eV_per_atom": 0.035, "band_gap_with_spin_orbit_eV": 0.0, "states_at_fermi_level_with_spin_orbit_per_eV_per_atom": 0.43, "dimensions_of_bonding": 3, "is_polar": false, "nearest_neighbours_Å": {"W–Cr": 2.67, "W–W": 2.72, "Ta–W": 2.77}, "neighbours": {"Ta": "10 W (8 at 2.77 and 2 at 3.24 Å) and 4 Ta at 3.14 Å", "W1": "4 Cr at 2.67 Å, 9 W (4 at 2.72, 1 at 2.97 and 4 at 3.14 Å) and 1 Ta at 3.24 Å", "W2": "9 W (4 at 2.72, 4 at 3.14 and 1 at 3.33 Å), 4 Ta at 2.77 Å and 1 Cr at 3.06 Å", "Cr": "10 W (8 at 2.67 and 2 at 3.06 Å) and 4 Cr at 3.14 Å"}, "lowest_mixture_of_other_formulas": [{"formula": "TaW5", "space_group": "Cmmm", "share_of_atoms": 0.667, "formation_energy_eV_per_atom": -0.076, "structure_is_from": "Alexandria"}, {"formula": "TaW2", "space_group": "I4/mmm", "share_of_atoms": 0.167, "formation_energy_eV_per_atom": -0.119, "structure_is_from": "OQMD"}, {"formula": "Cr", "share_of_atoms": 0.167}], "energy_above_that_mixture_meV_per_atom": 100}, "structure": {"cell": {"a": 3.139, "c": 9.442}, "sites": [["Ta", "1a", 0, 0, 0], ["W", "2g", 0, 0, 0.3428], ["W", "2h", 0.5, 0.5, 0.1762], ["Cr", "1d", 0.5, 0.5, 0.5]], "relaxed_in": "r²SCAN", "before_relaxation": {"source": "a calculated one from the Alexandria database", "space_group": "P4/mmm", "cell": {"a": 3.157, "c": 9.49}, "sites": [["Ta", "1a", 0, 0, 0], ["W", "2g", 0, 0, 0.3428], ["W", "2h", 0.5, 0.5, 0.1761], ["Cr", "1d", 0.5, 0.5, 0.5]]}}, "notes_on_the_results": {"notes": ["This is the lowest state found from 12 collinear starts. The list's distances and energies, per Cr, are from rougher runs with fewer k-points, on the structure relaxed from parallel spins. With the two compared states relaxed and with the full k-points, none of them keeps its moments."]}, "run_times": {"relaxation_and_ground_state": ["The learned potential PET-OMat, first guess at the structure, which DFT may not use (6 atoms): 10 s on 4 vCPUs (AMD EPYC).", "r²SCAN single point, 14 runs: from 5 s (6 atoms, 392 k-points, light settings) to 22 s (12 atoms, 192 k-points, spin-polarised, light settings) on 4 vCPUs (AMD EPYC), summing to 2.9 min.", "r²SCAN single point, 3 runs (spin-polarised): from 22 s (24 atoms, 96 k-points, light settings) to 35 s (12 atoms, 484 k-points) on 16 vCPUs (AMD EPYC), summing to 84 s.", "r²SCAN relaxation (6 atoms, 392 k-points, 6 steps): 15 s on 4 vCPUs (AMD EPYC).", "r²SCAN relaxation, 5 runs: from 8 s (6 atoms, 968 k-points, 6 steps) to 15 s (6 atoms, 384 k-points, spin-polarised, 9 steps) on 16 vCPUs (AMD EPYC), summing to 62 s.", "r²SCAN single point, 3 runs (spin-polarised, light settings): from 13 s (6 atoms, 288 k-points) to 2.8 min (12 atoms, 144 k-points) on 4 vCPUs (AMD EPYC), summing to 3.4 min.", "r²SCAN single point with band energies (6 atoms, 486 k-points, bands at 234 k-points): 16 s on 4 vCPUs (AMD EPYC).", "r²SCAN single point with density of states (6 atoms, 243 k-points, 1,944-point k-mesh for the density of states): 12 s on 4 vCPUs (AMD EPYC).", "r²SCAN+SOC single point with density of states (6 atoms, 243 k-points, 1,944-point k-mesh for the density of states): 14 s on 16 vCPUs (AMD EPYC).", "Together these used 71 vCPU-minutes."]}}